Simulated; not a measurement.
{"formula": "MgV2Pd9", "space_group": "P4/mmm", "property": "Bader charges", "method": {"name": "r²SCAN, with Bader's analysis of the density", "program": "our DFT code", "known_error": "In our tests on over 100 crystals, our DFT code's and VASP's mean charges of an element differed by 0.01 e in the median, and by about 0.3 e at most, in perchlorates, where our DFT code's match a calculation with all the electrons."}, "notes": ["Sites are numbered by element in the order of the structure's list, and are given only where an element's atoms differ by 0.05 e or more.", "A Bader charge is not an oxidation state: in a salt it's usually smaller, and in an alloy it also counts how the atoms share the space.", "Our own script averages the atoms' charges, and gives any maximum of the density on a bond between two like atoms of a non-metal or metalloid to those atoms.", "Electrons between the atoms, as in an electride, count as an atom's unless the density has a maximum there.", "The remaining notes are on the crystal's structure and ground state.", "r²SCAN can give a metal moments that are too large, or that the real one lacks, and can choose the wrong order."], "structure": {"cell": {"a": 3.876, "c": 11.778}, "sites": [["Mg", "1a", 0, 0, 0], ["V", "2g", 0, 0, 0.3294], ["Pd", "1c", 0.5, 0.5, 0], ["Pd", "2e", 0, 0.5, 0.5], ["Pd", "2h", 0.5, 0.5, 0.337], ["Pd", "4i", 0, 0.5, 0.1739]], "relaxed_in": "r²SCAN", "starting_structure": "a calculated one from the Alexandria database"}, "values": {"mean_charges_e": {"Mg": 1.61, "V": 1.29, "Pd": -0.47}, "charges_of_unlike_sites_e": {"Pd1": -0.65, "Pd2": -0.4, "Pd3": -0.4, "Pd4": -0.49}, "mean_basin_volumes_Å3": {"Mg": 5.5, "V": 10.0, "Pd": 16.8}}, "ground_state": {"method": "r²SCAN", "program": "our DFT code", "energy_above_hull_meV_per_atom": 2, "magnetic_order": "antiferromagnetic"}, "run_times": {"this_property": ["Our DFT code, r²SCAN single point with Bader charges (24 atoms, 243 k-points, spin-polarised): 56 s on 16 vCPUs (AMD EPYC)."]}}